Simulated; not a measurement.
{"formula": "Ti2Co5GaB2", "space_group": "P4/mbm", "property": "magnetic ground state among collinear orders", "method": {"name": "r²SCAN", "program": "dft", "known_error": "On metals of V to Ni other than oxides and halides in our tests, it told rightly whether a magnet has a net moment or is an antiferromagnet in 82 of 96, made strong magnets' net moments 14% too large on average, and gave moments to 13 of 22 that have no magnetic order. Its competing phases and elements may have used any of our builds. Put on one zero, their energies agreed within 0.13 meV per atom in nine of ten, but about one magnetic run in fifty ended in another state."}, "notes": ["The moments are spins alone, and a site's is that within a sphere whose radius is about 0.4 of its atom's shortest bond.", "A label such as Co1 counts that element's sites, in the structure's order.", "The polarisation is averaged over about 0.1 eV.", "Moments that are too large can reverse the polarisation's sign, as they do in iron.", "r²SCAN puts the magnetic metals Cr, Fe and Co too low in energy beside many of their compounds, so one that has been made can seem unstable, most of all where that element is among its competing phases.", "In our tests r²SCAN made most magnetic metals' net moments too large, a few by over half. A weak moment can be several times too large, and even a large one may not be real."], "caution": "Some of these results are doubtful; see the notes after them.", "structure": {"cell": {"a": 8.467, "c": 2.913}, "sites": [["Ti", "4g", 0.1754, 0.6754, 0], ["Co", "2c", 0, 0.5, 0.5], ["Co", "8j", 0.0701, 0.2203, 0.5], ["Ga", "2a", 0, 0, 0], ["B", "4g", 0.3791, 0.8791, 0]], "relaxed_in": "r²SCAN", "starting_structure": "a calculated one from the Alexandria database"}, "values": {"magnetic_order": "ferromagnetic", "kind_of_order_is_decided_in_this_method": true, "net_moment_μB_per_formula_unit": 1.5, "magnetisation_T": 0.17, "site_moments_μB": {"Ti": -0.08, "Co1": -0.09, "Co2": 0.55}, "spin_polarisation_at_fermi_level_percent": 70, "list_of_orders": [{"order": "parallel spins", "energy_meV_per_magnetic_atom": 0}, {"order": "spins opposed in none of the Co1–Co2 pairs at 2.44 Å, none of the Co2–Co2 pairs at 2.77 Å and all of the Co1–Co1 pairs at 2.92 Å", "energy_meV_per_magnetic_atom": 8.4}, {"order": "spins opposed in all of the Co2–Co2 pairs at 2.77 Å", "energy_meV_per_magnetic_atom": 13.1}]}, "ground_state": {"method": "r²SCAN", "program": "dft", "energy_above_hull_meV_per_atom": 51}, "notes_on_the_results": {"notes": ["By their coarse meshes of k-points, the list's energies can be several meV off.", "This is the lowest state found from 14 collinear starts. The list's distances and energies, per magnetic atom, are from rougher runs with fewer k-points, on the structure relaxed from parallel spins. With the two compared states relaxed and with the full k-points, the best other state lies 7.2 meV per magnetic atom higher. The list leaves out the state without moments, which lies at +22. The atoms that count as magnetic here are 4/5 of the Co."]}}